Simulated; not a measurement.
{"formula": "Sr3Al5", "space_group": "P6_3/mmc", "property": "orbital make-up of the electronic states", "method": {"name": "r²SCAN, with Löwdin's projections of the states", "program": "our DFT code", "known_error": "In our tests on 61 crystals, our DFT code and VASP agreed within 0.05 eV on a centre and 1 point on a share nine times in ten, but another choice of orbitals often changes a share by 10 to 60% of itself, and typically moves a centre by 0.1 eV, or by 0.3 for an early metal's d and 0.7 for a metal's p."}, "notes": ["Our DFT code projects the states on free atoms' orbitals, made orthogonal by Löwdin's method, and our own script averages over energy, so counts and shares are approximate.", "A shell's centre is the mean energy of the middle 80% of its filled states, over all its element's atoms, and its marks are the means around their 10% and 90% points. Its count includes its share of the bonds, so a formally empty shell has one too.", "Energies are from the Fermi level, and states are counted down to −17 eV. A shell may have gaps between its marks, so its centre is a mean and needn't be a level. Weight in a distant band can pull a mark far out, and the centre too.", "Densities of states are of both spins, and are converged to about 5%, except beside narrow peaks and in dips. Those at the Fermi level are averaged over about 0.1 eV, so beside a steep edge they take in its tail.", "The rest of the states lies in shells that aren't named, such as most elements' outer s, or in no orbital, as between the atoms. Most metals' empty p shells aren't projected on, so their neighbours' counts and shares take in part of that weight.", "The empty d shell of Sr is projected on for the shares, and not for the counts.", "The d shell of Sr is wide enough to take in part of the neighbours' states, so its weight at the Fermi level can be too high."], "structure": {"cell": {"a": 5.803, "c": 14.49}, "sites": [["Sr", "2a", 0, 0, 0], ["Sr", "4f", "1/3", "2/3", 0.1255], ["Al", "4f", "1/3", "2/3", 0.605], ["Al", "6h", 0.8384, 0.6768, 0.25]], "relaxed_in": "r²SCAN", "starting_structure": "a calculated one, made by putting other elements into a structure from the Materials Project or the Crystallography Open Database and relaxing it with the learned potential PET-OMat"}, "values": {"filled_shells": {"Al 3p": {"electrons_per_atom": 2.6, "centre_eV": -2.23, "lower_mark_eV": -5.9, "upper_mark_eV": -0.5}}, "states_at_the_fermi_level_per_eV_per_atom": 0.35, "mean_states_per_eV_per_atom_in_ranges_from_the_fermi_level": {"−1.5 to 0 eV": 0.58, "−0.3 to 0 eV": 0.42, "0 to 0.3 eV": 0.29, "0 to 1.5 eV": 0.41}, "shares_at_the_fermi_level_percent": {"Al 3p": 54, "Sr 4d": 36, "the rest": 10}, "states_at_the_fermi_level_per_eV_per_atom_of_its_element": {"Sr 4d": 0.33, "Al 3p": 0.3}}, "ground_state": {"method": "r²SCAN", "program": "our DFT code", "energy_above_hull_meV_per_atom": 1, "magnetic_order": "none"}, "notes_on_the_results": {"notes": ["Within 1.5 eV of the Fermi level the density of states, per eV and atom and averaged over about 0.1 eV, is highest (0.78) at −0.90 eV. It stays above half of that from −1.58 to −0.63 eV, which reaches beyond those 1.5 eV. Within 1.5 eV of the Fermi level it is lowest (0.29) at +0.20 eV."]}, "run_times": {"this_property": ["Our DFT code, r²SCAN single point with density of states, 2 runs (16 atoms, 147 k-points, 845-point k-mesh for the density of states): 14 to 17 s each on 16 vCPUs (AMD EPYC).", "Of these, the runs added for the analysis of the shells (methods run: r²SCAN) used 3.7 vCPU-minutes.", "Of these, the runs added for the analysis of the Fermi level (methods run: r²SCAN) used 4.5 vCPU-minutes.", "A calculation may also rest on runs that weren't added for it."]}}